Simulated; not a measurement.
{"formula": "Cu2ZnSnSe4", "space_group": "I-42m", "property": "the optical frequencies, with the atoms that move in each", "method": {"name": "lattice dynamics at Γ, starting from the crystal as relaxed in HSE06", "program": "our DFT code", "as_run": ["Our DFT code calculated the vibrations at Γ by perturbation theory in HSE06, for the relaxed crystal. The force constants come from a coarser k-mesh than usual, on which soft polar vibrations come out too soft."], "in_general": "The harmonic frequencies at the zone centre of the primitive cell are calculated in the ground state's own method and magnetic order, for a metal or an insulator. They leave out the longitudinal shift, anharmonicity and the rest of the zone, so they can't show that a crystal is stable. Against 15 or more crystals' measurements, r²SCAN's and HSE06's highest frequency was typically 2 or 3% off, more if soft. Our DFT code gives the force constants, or VASP the forces on displaced atoms, from which our own scripts take them. The scripts impose the crystal's symmetry and the acoustic sum rule, and find the modes."}, "caution": "Some of these results are doubtful; see the notes after them.", "structure": {"cell": {"a": 5.714, "c": 11.491}, "sites": [["Cu", "4d", 0, 0.5, 0.25], ["Zn", "2a", 0, 0, 0], ["Sn", "2b", 0, 0, 0.5], ["Se", "8i", 0.2442, 0.2442, 0.1319]], "relaxed_in": "HSE06", "starting_structure": "a calculated one from the Materials Project"}, "values": {"lowest_optical_vibration_at_Γ_in_cm⁻¹": null, "highest_vibration_at_Γ_without_the_longitudinal_shift_in_cm⁻¹": null}, "notes_on_the_results": {"notes": ["Our DFT code calculated the vibrations at Γ by perturbation theory in HSE06, for the relaxed crystal. The force constants come from a coarser k-mesh than usual, on which soft polar vibrations come out too soft.", "This tool's values are printed only as calculated, and are too unsure to count as results. It has a soft vibration that may be polar, which may need a finer k-mesh than is used for a cell of this size.", "Optical vibrations at Γ in cm⁻¹, each with the element that has the largest share of its kinetic energy: 58 (×2, 36% Cu), 65 (76% Cu), 80 (36% Zn), 87 (×2, 41% Cu), 140 (79% Cu), 147 (×2, 53% Cu), 165 (100% Se), 176 (×2, 52% Se), 177 (100% Se), 190 (×2, 62% Se), 192 (100% Se), 198 (76% Se), 215 (52% Se), 225 (×2, 59% Se), 238 (53% Se).", "Each element's frequency in cm⁻¹, if one of its atoms moved in every primitive cell, all in step, with the other atoms held, as a root mean square over sites and directions: Cu 123, Zn 149, Sn 161 and Se 167. The root mean square of all the frequencies at Γ, with the three acoustic ones as zero, is 154 cm⁻¹."], "on_the_method": {"caveats": ["This is the stannite ordering. Neutron studies find the kesterite ordering, with Cu and Zn partly mixed."]}}, "run_times": {"this_calculation": ["Our DFT code, HSE06 DFPT Γ-point phonons with their ground state (8 atoms, 32 k-points): 6.8 min on 16 vCPUs (AMD EPYC)."]}}